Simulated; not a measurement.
{"formula": "MgAgSb", "space_group": "F-43m", "property": "band gap under pressure", "method": {"name": "r²SCAN, from cells of slightly less and more volume with the shape and atoms relaxed, at 0 K", "program": "dft", "known_error": "In our tests of r²SCAN on nine mostly stiff crystals without moments, the gap's dE/d ln V was on average 1.0 eV from the measured one and its dE/dP 7 meV per GPa, though a soft crystal's error per GPa can be many times that."}, "notes": ["The slopes leave out spin–orbit coupling, which can change them.", "The remaining notes are on the crystal's structure and ground state.", "A crystal with this formula and space group has been made, but this one began from another, predicted structure, and needn't have the same arrangement of atoms.", "With spin–orbit coupling a gap in r²SCAN is usually too narrow, so it needn't be nearer the real one than the gap without."], "caution": "Some of these results are doubtful; see the notes after them.", "structure": {"cell": {"a": 6.659}, "sites": [["Mg", "4a", 0, 0, 0], ["Ag", "4b", 0.5, 0.5, 0.5], ["Sb", "4c", 0.25, 0.25, 0.25]], "relaxed_in": "r²SCAN", "starting_structure": "a calculated one from the Open Quantum Materials Database"}, "values": {"gap_slope_with_pressure_meV_per_GPa": null, "gap_slope_with_log_volume_eV": null, "least_direct_gap_slope_with_log_volume_eV": -3.01, "hydrostatic_bulk_modulus_GPa": 54.5}, "ground_state": {"method": "r²SCAN", "program": "dft", "energy_above_hull_meV_per_atom": 35, "band_gap_eV": 0.66, "band_gap_with_spin_orbit_eV": 0.5, "magnetic_order": "none"}, "notes_on_the_results": {"notes": ["With 2% less and more volume (steps of 0.02 in ln V), and the shape and atoms relaxed, the pressure changes by +1.14 and −1.04 GPa, which is a bulk modulus of 54.5 GPa.", "The r²SCAN gap changes by +8 meV when squeezed and by −28 meV when stretched. Those make no single slope, as the bottom of the conduction bands moves to another k-point when squeezed. The squeezed side alone gives a dE/d ln V of −0.42 eV and the stretched side −1.41, and neither counts as a result.", "The least direct gap changes by +60 meV when squeezed and by −60 meV when stretched, so its dE/d ln V is −3.01 eV and its dE/dP is 55.2 meV per GPa.", "The remaining notes are on the crystal's structure and ground state.", "Another structure of this formula, one from the Materials Project in space group F-43m too but with its atoms arranged differently, lies 15 meV per atom below the crystal.", "Another structure of this formula, a measured one (COD 1543081) in space group I-4c2, lies 12 meV per atom below the crystal.", "Without spin–orbit coupling, a narrow gap in r²SCAN of a compound of Sb, Te, Hg or Tl can be too wide as well as too narrow."]}, "run_times": {"this_property": ["r²SCAN relaxation in a fixed cell, 3 runs (3 atoms, 8×8×8 k-mesh, 1 step): 5 to 6 s each on 4 vCPUs (Intel Xeon), summing to 17 s.", "r²SCAN single point with band energies, 3 runs (3 atoms, 7×7×7 k-mesh, bands at 20 k-points): 5 s each on 4 vCPUs (Intel Xeon), summing to 15 s.", "Together these used 2.1 vCPU-minutes."]}}